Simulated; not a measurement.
{"material": "amorphous W₆₂B₃₈", "nominal_atomic_percent": {"B": 38.0, "W": 62.0}, "how_its_cells_were_made": "The learned potential PET-MAD-S 1.6 cooled 6 melts of about 100 atoms (starting temperature 4500 K) at 120 K/ps, with its pressure corrected to DFT's, to 45% of their starting temperature, and then to 300 K in a few ps. VASP, in r²SCAN at one k-point, without spin, then relaxed each glass's atoms and volume at 0 K. So fast a quench leaves more disorder than a real glass has, and the composition may really crystallise or unmix.", "cell": "Number 3 of 6. One cell's values scatter about the glass's.", "atoms_in_the_cell": {"B": 38, "W": 62}, "structure": {"method": "A learned potential's quench, relaxed in r²SCAN by VASP.", "cubic_cell_side_angstrom": 10.73, "positions_angstrom": {"B": [[3.14, 3.43, 7.05], [3.59, 1.67, 4.72], [1.89, 0.86, 3.81], [7.13, 8.63, 0.18], [9.32, 0.26, 9.4], [8.9, 5.9, 6.36], [1.45, 3.91, 6.41], [1.83, 6.0, 1.8], [7.38, 10.68, 6.62], [1.11, 6.26, 9.51], [5.84, 1.07, 1.81], [9.43, 5.41, 4.79], [1.82, 5.03, 3.23], [10.39, 0.58, 5.19], [8.84, 10.67, 2.49], [9.98, 9.86, 8.19], [3.92, 5.61, 9.25], [0.27, 8.71, 1.62], [10.14, 6.96, 9.1], [4.4, 9.28, 3.46], [4.82, 7.65, 7.38], [6.13, 4.61, 2.11], [9.0, 6.01, 1.69], [1.31, 8.25, 4.63], [10.1, 8.33, 4.79], [8.02, 4.4, 10.3], [7.32, 8.94, 6.17], [5.88, 9.74, 9.81], [0.26, 2.94, 10.5], [2.98, 1.17, 9.29], [3.56, 7.14, 8.48], [1.36, 0.84, 2.16], [4.74, 7.59, 2.96], [7.97, 2.75, 7.14], [2.43, 9.98, 7.27], [9.02, 5.95, 8.08], [7.63, 5.03, 1.09], [7.48, 1.6, 5.8]], "W": [[9.88, 9.06, 10.3], [2.11, 1.91, 0.35], [3.75, 0.46, 2.49], [0.29, 4.02, 4.49], [1.82, 9.96, 0.52], [2.97, 10.07, 5.01], [5.37, 2.99, 6.28], [7.73, 9.5, 8.58], [1.33, 1.75, 5.81], [7.55, 0.13, 0.41], [4.82, 0.9, 10.4], [3.53, 9.55, 9.2], [0.48, 9.63, 6.28], [10.18, 1.02, 0.77], [2.47, 8.24, 2.38], [4.44, 3.03, 1.13], [2.22, 4.56, 10.65], [9.36, 1.01, 7.17], [10.32, 1.81, 3.42], [6.96, 6.85, 7.14], [0.07, 6.7, 3.27], [8.63, 10.18, 4.74], [6.56, 6.91, 1.89], [7.61, 1.63, 3.2], [8.97, 2.44, 9.49], [8.83, 8.42, 2.02], [6.59, 9.74, 2.94], [6.56, 1.41, 8.35], [5.65, 0.44, 5.09], [8.33, 4.18, 3.0], [1.39, 2.83, 8.46], [0.42, 6.53, 5.97], [1.19, 8.27, 8.69], [5.72, 5.59, 4.28], [2.78, 7.87, 6.59], [5.4, 9.71, 7.38], [2.34, 2.84, 2.91], [7.0, 4.36, 8.36], [7.61, 4.27, 5.51], [0.17, 6.81, 0.59], [3.01, 7.11, 10.71], [4.71, 5.49, 7.02], [5.34, 8.13, 5.17], [3.04, 6.73, 4.39], [0.18, 4.15, 1.71], [4.33, 3.31, 9.01], [3.68, 1.1, 7.23], [5.53, 5.15, 10.67], [8.17, 6.66, 10.22], [5.59, 7.51, 9.49], [4.78, 9.07, 1.02], [10.0, 3.99, 7.07], [1.01, 0.29, 8.78], [10.19, 4.75, 9.55], [8.13, 7.24, 4.54], [2.11, 5.42, 7.84], [5.33, 2.91, 3.57], [7.04, 2.81, 0.78], [0.39, 9.91, 3.4], [3.15, 4.18, 4.96], [9.34, 7.99, 7.21], [3.93, 5.42, 2.2]]}}, "density": {"method": "The volume that VASP's r²SCAN gave after the learned potential's quench.", "known_error": "Against 31 measured amorphous metals it was 3% high on average, and its root-mean-square error in a change was 9%.", "g_per_cm3": 15.9}, "resistivity": {"method": "Calculated by the Kubo–Greenwood formula, in r²SCAN without spin, by our plane-wave PAW DFT code, at 500 eV on a shifted 3×3×3 mesh. The formula's delta function is broadened to a half-width of 0.1 eV at 1/e of its height. The conductivity is averaged over the axes. The structure is VASP's relaxed one, with no thermal motion, so the temperature enters only by the Fermi function. Spin–orbit coupling, localisation beyond the cell, and a real sample's impurities, voids and surfaces are left out.", "known_error": "It narrowly missed our bar on 93 measured amorphous metals with under 40% of Mn, Fe and Co. It was about 10% low on average, and the root-mean-square error of the logarithm was 26% (32% among films), against 53% for one constant. By a split made afterwards, the 71 that are based on transition metals give 21% against 28%, with 83% of clearly different pairs in the right order, where our bar is 85%. All ten that measure over 300 µΩ cm came out at 0.4 to 0.7 of that. Only one of the 93 held nitrogen, and none was a boride or phosphide of an early transition metal.", "cautions": ["Some of these results are doubtful; see the notes after them."], "at_300_k_microohm_cm": 186.0, "at_other_broadenings_microohm_cm": {"0.05 eV": 204.0, "0.2 eV": 158.0, "0.4 eV": 145.0}, "notes_on_the_results": {"cautions": ["In this cell, the program found no broadening at which the conductivity is level at 300 K.", "Among the checked alloys that were calculated at 100 to 200 µΩ cm, one constant did as well as this method (22%), so a small difference from another such alloy may not be real."]}}, "density_of_states": {"method": "Our sums over the same levels, in r²SCAN without spin, by our plane-wave PAW DFT code, each broadened by exp(−x²/s²) with s = 0.15 eV, and counting both spins.", "known_error": "It wasn't checked against measurements. A measured Sommerfeld coefficient is larger than the bare one, by the electrons' coupling to vibrations and spins.", "at_the_fermi_level_per_ev_and_atom": 0.41}, "run_times": ["r²SCAN ground state and Kubo–Greenwood sums in our DFT code (100 atoms): 131 s on 16 vCPUs (AMD EPYC)."]}